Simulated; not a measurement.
{"formula": "YbS", "space_group": "Fm-3m", "property": "surface energy and work function", "of": {"face": "(1 1 1)", "termination": "half a plane of S, with Yb at 1.60 Å beneath it as cut"}, "method": {"name": "r²SCAN on a slab", "program": "dft", "known_error": "In our r²SCAN tests, work functions were 0.2 eV too low on average and up to 0.7 (37 faces of 16 crystals), and five elements' mean surface energies within 21% of measurement; compounds' are untested."}, "notes": ["The surface stress is rough: in our test on one face of a metal, it went from 0.8 to 1.9 N/m with the mesh and the thickness.", "The cut leaves half of one plane on each side, and a face that ends in a whole plane can have very different values.", "The cut breaks 22.4 Yb–S (2.78 Å) bonds per nm², for the two new faces together.", "The slab is bare and stoichiometric. A learned potential (PET-OMat) chose its cut and starting positions, from which r²SCAN relaxed it. A reconstruction may have been missed, and no other thickness was tried.", "The values leave out spin–orbit coupling.", "The remaining notes are on the crystal's structure and ground state.", "r²SCAN binds trivalent Yb too weakly, by about 0.6 eV for each Yb atom beyond its usual error, and divalent YbCl₂ by 0.4, in our tests against measurement."], "caution": "The crystal's structure or ground state is in some doubt; see the notes after the results.", "structure": {"cell": {"a": 5.558}, "sites": [["Yb", "4a", 0, 0, 0], ["S", "4b", 0.5, 0.5, 0.5]], "relaxed_in": "r²SCAN", "starting_structure": "a measured one from the Crystallography Open Database", "slab": {"atoms": 20, "thickness_A": 16.0, "surface_cell": {"a": 3.93, "b": 6.81, "gamma": 90.0}}}, "values": {"surface_energy_J_per_m2": 1.6, "work_function_eV": 4.52, "tensile_surface_stress_averaged_over_directions_N_per_m": -0.6, "outer_atoms_move_out_from_slab_middle_A": {"S": -0.15}}, "ground_state": {"method": "r²SCAN", "program": "dft", "energy_above_hull_meV_per_atom": 0, "magnetic_order": "none"}, "notes_on_the_results": {"notes": ["Another cut of this face gives 2.09 J/m², as the mean of its two sides.", "The remaining notes are on the crystal's structure and ground state.", "Its volume ends 6% smaller than in the measured structure from which it began, which is beyond the usual error.", "r²SCAN puts ytterbium's filled 4f states too high, which often closes a gap. In that functional the crystal's electrons nearly fill whole bands, so the real one may well be a semiconductor.", "Spin–orbit coupling takes the ground state's density of states at the Fermi level from 0.51 to 1.00 per eV per atom. So large a change may come from a sharp peak, and is then unreliable."]}, "run_times": {"this_property": ["The learned potential PET-OMat, first guess at the structure, which DFT may not use (2 atoms): 17 s on 4 vCPUs (Intel Xeon).", "The learned potential PET-OMat, screening and relaxations of candidate slabs, 3 runs (at most 112 atoms): from 14 s (1 face) to 37 s (7 faces) on 16 vCPUs, summing to 66 s.", "r²SCAN relaxation in a fixed cell, 5 runs (cell with vacuum): from 15 s (10 atoms, 100 k-points, 5 steps) to 42 s (20 atoms, 60 k-points, 5 steps) on 16 vCPUs (Intel Xeon), summing to 2.3 min.", "r²SCAN single point, 7 runs: from 27 s (2 atoms, 4,704 k-points) to 80 s (4 atoms, 2,310 k-points) on 4 vCPUs (Intel Xeon), summing to 5.7 min.", "r²SCAN single point, 3 runs (cell with vacuum): from 31 s (16 atoms, 140 k-points) to 38 s (32 atoms, 70 k-points) on 16 vCPUs (Intel Xeon), summing to 1.7 min.", "Together these used 1.8 vCPU-hours.", "These runs were for 5 cuts of its faces together."]}}